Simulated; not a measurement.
{"formula": "CaSnWO6", "space_group": "P-31c", "property": "band gap", "method": {"name": "HSE06, without phonons or spin–orbit coupling, but for the values that name the coupling", "program": "dft"}, "notes": ["HSE06's band edges were sought on its k-mesh, at points where the ground state's bands lie at or near their edges, and where its own levels pointed to a narrower gap. So a place that symmetry doesn't fix is usually taken from those bands, and is only rough.", "The change that spin–orbit coupling makes to the gap is from HSE06 made self-consistent with it.", "Coordinates of k are in the reciprocal axes of the conventional cell."], "structure": {"cell": {"a": 5.296, "c": 9.887}, "sites": [["Ca", "2b", 0, 0, 0], ["Sn", "2c", "1/3", "2/3", 0.25], ["W", "2d", "2/3", "1/3", 0.25], ["O", "12i", 0.0189, 0.3803, 0.6408]], "relaxed_in": "r²SCAN", "starting_structure": "a calculated one from the Alexandria database"}, "values": {"band_gap_eV": 4.12, "gap_type": "indirect", "valence_top_at": "near k = (0.65, −0.31, 0.43)", "conduction_bottom_at": "Γ", "least_direct_gap_eV": 4.23, "least_direct_gap_at": "Γ", "band_gap_with_spin_orbit_eV": 4.1, "least_direct_gap_with_spin_orbit_eV": 4.19}, "ground_state": {"method": "r²SCAN", "program": "dft", "energy_above_hull_meV_per_atom": 135, "band_gap_eV": 3.11, "band_gap_with_spin_orbit_eV": 3.08, "magnetic_order": "none"}, "notes_on_the_results": {"on_the_method": {"known_error": "In our tests on 35 oxides of early transition metals to which it gave over 4 eV, HSE06's gap was always wider than the measured one, mostly an edge of absorption, by 1.0 eV on average."}}, "run_times": {"this_property": ["HSE06 single point with band energies (18 atoms, 32 k-points, bands at 1 k-point): 15 s on 16 vCPUs (AMD EPYC).", "HSE06+SOC single point with band energies (18 atoms, 32 k-points, bands at 1 k-point): 68 s on 32 vCPUs (AMD EPYC).", "Together these used 40 vCPU-minutes."]}}